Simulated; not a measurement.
{"formula": "SrAt2", "space_group": "P-3m1", "property": "effective masses", "method": {"name": "r²SCAN+rVV10 without spin–orbit coupling or phonons, as the bare bands' conductivity masses, averaged over each edge's carriers at 300 K", "program": "The DFT code and BoltzTraP2 26.3.1", "known_error": "Without spin–orbit coupling, masses in compounds of Tl, Pb, Bi, Po or At can be far off, and in our tests on two lead chalcogenides were about four times the measured ones or more."}, "notes": ["A carrier's mass is the harmonic mean over directions.", "The distance to the next band is the least at one k-point, among the states within 0.1 eV of the edge.", "Spin–orbit coupling on its heavy atoms can change the masses markedly.", "The remaining notes are on the crystal's structure and ground state.", "Nearly all the compounds of At from which the hull is built are copies of like elements' compounds, so a missing competing phase is likelier than usual.", "Spin–orbit coupling, left out unless a result names it, is strong in At. In our r²SCAN tests it raised four astatides' formation energies by 0.2 eV per At atom, lowered KAtF₄'s by as much, and narrowed the astatides' gaps by up to 0.9 eV.", "The gap in r²SCAN+rVV10 is typically 20 to 30% too narrow, by our tests.", "With spin–orbit coupling a gap in r²SCAN+rVV10 is usually too narrow, so it needn't be nearer the real one than the gap without."], "values": {"electron_mass_mₑ": 0.23, "electron_masses_by_direction_mₑ": {"in the ab plane": 0.22, "along c": 0.24}, "electron_density_of_states_mass_mₑ": 0.22, "effective_density_of_conduction_states_at_300_K_per_cm3": 2.6e+18, "conduction_bottom_at": "Γ", "distance_to_the_next_conduction_band_eV": 1.31, "hole_mass_mₑ": 0.73, "hole_masses_by_direction_mₑ": {"in the ab plane": 1.4, "along c": 0.37}, "hole_density_of_states_mass_mₑ": 0.83, "effective_density_of_valence_states_at_300_K_per_cm3": 1.9e+19, "valence_top_at": "Γ", "distance_to_the_next_valence_band_eV": 0.2}, "structure": {"cell": {"a": 4.797, "c": 7.236}, "sites": [["Sr", "1a", 0, 0, 0], ["At", "2d", "1/3", "2/3", 0.2663]], "relaxed_in": "r²SCAN+rVV10", "starting_structure": "a guess, made by putting other elements into another crystal's structure, with its cell estimated from like compounds, by learned potentials and a fit to DFT's volumes"}, "ground_state": {"method": "r²SCAN+rVV10", "program": "dft", "energy_above_hull_meV_per_atom": 0, "magnetic_order": "none"}, "run_times": {"this_property": ["r²SCAN+rVV10 single point with band energies, 6 runs (3 atoms, 72 k-points): from 13 s (bands at 54 k-points) to 38 s (bands at 320 k-points) on 4 vCPUs (Intel Xeon), summing to 2.8 min.", "BoltzTraP2, band interpolation and Boltzmann transport (3 atoms, 4 bands, 541 irreducible k-points): 24 s on 4 vCPUs (AMD EPYC).", "Together these used 13 vCPU-minutes."]}}